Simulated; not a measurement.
{"formula": "Na4Sn3S8", "space_group": "C2/c", "property": "spin–orbit splittings at the band edges", "method": {"name": "r²SCAN with spin–orbit coupling", "program": "dft", "known_error": "In our tests on 11 semiconductors with no atom heavier than tellurium, r²SCAN's split-off energies were typically 5% under the measured ones (in Carrier and Wei, arXiv:cond-mat/0403409), while its gaps are usually too narrow, and its spin splittings have had only one test against measurement (Sakano et al., arXiv:1205.3005)."}, "notes": ["The bands, and so the gap, were made self-consistent with spin–orbit coupling, with no atom moved.", "The crystal has an inversion, which with time reversal keeps every level twofold, so no band's spins are split.", "Coordinates of k are in the reciprocal axes of the conventional cell.", "The remaining notes are on the crystal's structure and ground state.", "The gap in r²SCAN is typically 20 to 30% too narrow, by our tests."], "values": {"r²SCAN_gap_without_the_coupling_eV": 2.15, "r²SCAN_gap_with_the_coupling_eV": 2.16, "valence_top_at": "zone-boundary point k = (0.5, 0.5, −0.5)", "conduction_bottom_at": "Γ", "valence_spin_splitting_meV": 0, "valence_spin_splitting_coefficient_α_eV_Å": 0, "conduction_spin_splitting_meV": 0, "conduction_spin_splitting_coefficient_α_eV_Å": 0}, "structure": {"cell": {"a": 11.438, "b": 7.233, "c": 17.814, "beta": 95.24}, "sites": [["Na", "8f", 0.1436, 0.1217, 0.1624], ["Na", "8f", 0.22, 0.1511, 0.3714], ["Sn", "4e", 0, 0.5885, 0.25], ["Sn", "8f", 0.1018, 0.332, 0.9679], ["S", "8f", 0.0261, 0.1737, 0.8503], ["S", "8f", 0.0165, 0.3488, 0.4266], ["S", "8f", 0.1805, 0.4292, 0.2524], ["S", "8f", 0.2044, 0.0267, 0.0164]], "relaxed_in": "r²SCAN", "starting_structure": "a calculated one from the Materials Project"}, "ground_state": {"method": "r²SCAN", "program": "dft", "energy_above_hull_meV_per_atom": 28, "magnetic_order": "none"}, "notes_on_the_results": {"notes": ["Without the coupling, neither edge is a threefold level that lies clear of the other bands, so no split-off energy is given."]}, "run_times": {"this_property": ["r²SCAN+SOC single point with band energies (30 atoms, 15 k-points, with a search for the band edges over many further k-points): 35 s on 16 vCPUs (AMD EPYC)."]}}